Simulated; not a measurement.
{"formula": "CuAuF4", "space_group": "I4/mcm", "property": "magnetocrystalline anisotropy and orbital moments", "method": {"name": "r²SCAN with spin–orbit coupling, by second variation with a local stand-in for r²SCAN's exchange–correlation kernel in the spins' response", "program": "dft", "known_error": "On 20 ferromagnetic metals in our tests, given their measured structures and orders, it had the measured easy direction for 15 and the anisotropy constant within a factor of two for 10, but another order can reverse its sign."}, "notes": ["These values belong to the calculated collinear order, which may well not be the real one, and another order would have others.", "The finest k-mesh has 1,960 points, with 90 empty bands and a smearing of 0.1 eV.", "In the calculated order, spins are opposed in all of the Au–Cu pairs at 3.73 Å and in none of the Au–Au pairs at 3.74 Å. The real crystal's pattern can be another.", "The remaining notes are on the crystal's structure and ground state.", "Without a U, r²SCAN can turn an insulating oxide or halide with moments into a metal.", "r²SCAN can give a metal moments that are too large, or that the real one lacks, and can choose the wrong order."], "values": {"anisotropy_constant_MJ_per_m3": null}, "structure": {"cell": {"a": 5.292, "c": 10.538}, "sites": [["Cu", "4a", 0, 0, 0.25], ["Au", "4d", 0, 0.5, 0], ["F", "16l", 0.1834, 0.6834, 0.1409]], "relaxed_in": "r²SCAN", "starting_structure": "a calculated one from the Open Quantum Materials Database"}, "ground_state": {"method": "r²SCAN", "program": "dft", "energy_above_hull_meV_per_atom": 194, "magnetic_order": "ferrimagnetic"}, "notes_on_the_results": {"notes": ["None of the figures below is given as a value, since it is an oxide or a halide that comes out as a metal, which is often false and then spoils the anisotropy.", "Spin–orbit coupling is added to the collinear state by second variation. In r²SCAN the spin moments within atomic spheres are Cu 0.36, Au −0.23 μB. The magnetic atoms are taken to be those of Cu and Au.", "The spins come out lying in the plane at right angles to c. Along c they cost 0.115 meV per magnetic atom more, so K = −0.50 MJ/m³, to within about 0.01 from the k-points and their smearing.", "Orbital moments within atomic spheres, in second variation, with the spins along c and then along a, and positive where parallel to the atom's spin: Cu 0.091 and 0.084; Au 0.041 and 0.082 μB.", "The remaining notes are on the crystal's structure and ground state.", "Spin–orbit coupling takes the ground state's density of states at the Fermi level from 0.27 to 0.43 per eV per atom."]}, "run_times": {"this_property": ["r²SCAN single point with force-theorem magnetic anisotropy (12 atoms, 245 k-points, spin-polarised): 45 s on 4 vCPUs (AMD EPYC).", "r²SCAN single point with force-theorem magnetic anisotropy (12 atoms, 245 k-points, 1,960-point k-mesh for the non-self-consistent bands, spin-polarised): 91 s on 16 vCPUs (Intel Xeon).", "pymatgen, Ewald sums of magnetic dipoles: 2 s on 4 vCPUs (AMD EPYC).", "Together these used 27 vCPU-minutes."]}}